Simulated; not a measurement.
{"formula": "Mg3InGaO6", "space_group": "R3m", "property": "elastic stiffness", "method": {"name": "r²SCAN, from the stresses under strains of about 1% with the atoms relaxed, at 0 K", "program": "dft", "known_error": "In our tests of r²SCAN on semiconductors and insulators without moments, the bulk modulus was typically 6% from the measured one (167 crystals), and the shear modulus 4%, mostly too high (57)."}, "notes": ["The constants are the independent ones, in Voigt's notation, with x along a and y in the plane of a and b.", "The first three moduli are a polycrystal's, as Hill's means of Reuss's and Voigt's bounds, and they give the sound speeds and the Debye temperature. The hydrostatic bulk modulus is a single crystal's, in the limit of zero pressure. The minimum conductivity is Cahill's estimate of what vibrations alone would carry in the same solid fully disordered, at high temperature, and isn't the crystal's.", "An elastically stable crystal can still have unstable vibrations.", "The remaining notes are on the crystal's structure and ground state.", "The gap in r²SCAN is typically 20 to 30% too narrow, by our tests."], "structure": {"cell": {"a": 3.319, "c": 40.596}, "sites": [["Mg", "3a", 0, 0, 0], ["Mg", "3a", 0, 0, 0.1208], ["Mg", "3a", 0, 0, 0.5169], ["In", "3a", 0, 0, 0.2584], ["Ga", "3a", 0, 0, 0.3941], ["O", "3a", 0, 0, 0.0612], ["O", "3a", 0, 0, 0.1692], ["O", "3a", 0, 0, 0.3467], ["O", "3a", 0, 0, 0.4418], ["O", "3a", 0, 0, 0.5654], ["O", "3a", 0, 0, 0.9519]], "relaxed_in": "r²SCAN", "starting_structure": "a calculated one, made by putting other elements into a structure from the Materials Project or the Crystallography Open Database and relaxing it with the learned potential PET-OMat"}, "values": {"bulk_modulus_GPa": 150, "shear_modulus_GPa": 58.8, "young_modulus_GPa": 156, "poisson_ratio": 0.33, "elastically_stable": true, "elastic_constants_GPa": {"C11": 232, "C12": 124, "C13": 100, "C33": 237, "C44": 58.5, "C14": -5.9}, "density_g_per_cm3": 4.55, "hydrostatic_bulk_modulus_GPa": 150, "bulk_modulus_bounds_GPa": [150, 150], "shear_modulus_bounds_GPa": [58.2, 59.3], "universal_anisotropy_index": 0.1, "bulk_over_shear_modulus": 2.55, "young_moduli_along_x_y_z_GPa": [153, 153, 180], "linear_compressibilities_along_x_y_z_per_TPa": [2.13, 2.13, 2.42], "longitudinal_sound_speed_km_per_s": 7.09, "transverse_sound_speed_km_per_s": 3.6, "mean_sound_speed_km_per_s": 4.03, "debye_temperature_K": 528, "minimum_lattice_thermal_conductivity_W_per_m_K": 1.5}, "ground_state": {"method": "r²SCAN", "program": "dft", "energy_above_hull_meV_per_atom": 52, "magnetic_order": "none"}, "run_times": {"this_property": ["r²SCAN relaxation in a fixed cell for the elastic constants, 5 runs (11 atoms, 169 k-points): from 13 s (2 steps) to 72 s (6 steps) on 4 vCPUs, summing to 3.4 min."]}}